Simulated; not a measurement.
{"formula": "K2SrP4O12", "space_group": "I-4", "property": "surface energy and band edges", "of": {"face": "(1 0 1)", "terminations": ["2 O, with K at 0.13 Å beneath it as cut", "O, with O at 0.10 Å and K at 0.61 Å beneath it as cut"]}, "method": {"name": "r²SCAN on a slab", "program": "dft"}, "notes": ["The cut breaks 12.8 K–O (2.78 to 3.28 Å) and 4.3 Sr–O (2.50 to 2.69 Å) bonds per nm², for the two new faces together.", "The slab's two sides differ, so its energy and stress are their means, and any pair of numbers is in the order of the terminations.", "The slab is bare and stoichiometric. A learned potential (PET-OMat) chose its cut.", "The remaining notes are on the crystal's structure and ground state.", "The gap in r²SCAN is typically 20 to 30% too narrow, by our tests."], "caution": "Some of these results are doubtful; see the notes after them.", "values": {"mean_surface_energy_J_per_m2": null, "ionisation_energy_eV": null, "electron_affinity_eV": null}, "structure": {"cell": {"a": 7.441, "c": 10.166}, "sites": [["K", "4e", 0, 0, 0.1738], ["Sr", "2c", 0, 0.5, 0.25], ["P", "8g", 0.1585, 0.2193, 0.5338], ["O", "8g", 0.0535, 0.8045, 0.565], ["O", "8g", 0.1135, 0.6926, 0.0416], ["O", "8g", 0.1888, 0.752, 0.337]], "relaxed_in": "r²SCAN", "starting_structure": "a measured one from the Crystallography Open Database", "slab": {"atoms": 57, "thickness_A": 18.0, "surface_cell": {"a": 7.32, "b": 7.32, "gamma": 61.1}}}, "ground_state": {"method": "r²SCAN", "program": "dft", "energy_above_hull_meV_per_atom": 0, "magnetic_order": "none"}, "notes_on_the_results": {"notes": ["As cut, the slab has an electric field inside, from a polar cut or from charge that passes between its sides, and it wasn't relaxed. Another termination of this face needn't have one. Such a field tilts a slab's levels, and makes its energy depend on its thickness. So its figures are unreliable, and none is given as a value."], "on_the_method": {"known_error": "None applies, since it gives no value."}}, "run_times": {"this_property": ["The learned potential PET-OMat, first guess at the structure, which DFT may not use (19 atoms): 12 s on 4 vCPUs (AMD EPYC).", "The learned potential PET-OMat, screening and relaxations of candidate slabs, 4 runs (at most 128 atoms): from 3.3 min (1 face) to 13 min (12 faces) on 16 vCPUs, summing to 25 min.", "r²SCAN single point, 11 runs: from 10 s (19 atoms, 66 k-points) to 3.4 min (152 atoms, 6 k-points, cell with vacuum) on 16 vCPUs (AMD EPYC), summing to 11 min.", "r²SCAN single point, 3 runs (19 atoms): from 16 s (36 k-points) to 19 s (42 k-points) on 4 vCPUs (AMD EPYC), summing to 54 s.", "r²SCAN relaxation in a fixed cell, 4 runs (6 k-points, cell with vacuum): from 41 s (57 atoms, 6 steps) to 76 s (95 atoms, 7 steps) on 16 vCPUs (AMD EPYC), summing to 3.8 min.", "r²SCAN single point with band energies, 2 runs (95 atoms, 6 k-points, cell with vacuum): 1.7 min (bands at 14 k-points) and 1.8 min (bands at 17 k-points) on 16 vCPUs (AMD EPYC).", "r²SCAN single point with band energies, 2 runs (19 atoms, bands at 1 k-point): 9 s (16 k-points) and 9 s (3×3×3 k-mesh) on 4 vCPUs (AMD EPYC).", "HSE06 single point with band energies (19 atoms, 16 k-points, bands at 1 k-point): 14 s on 16 vCPUs (AMD EPYC).", "HSE06 single point (57 atoms, 4 k-points, cell with vacuum): 71 s on 16 vCPUs (AMD EPYC).", "Together these used 12 vCPU-hours.", "These runs were for 4 cuts of its faces together."]}}